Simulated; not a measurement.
{"formula": "Mg7NiSi4O16", "space_group": "P-1", "property": "Bader charges", "method": {"name": "r²SCAN+U (U = 2.4 eV on Ni), with Bader's analysis of the density", "program": "our DFT code", "known_error": "In our tests on over 100 crystals, our DFT code's and VASP's mean charges of an element differed by 0.01 e in the median, and by about 0.3 e at most, in perchlorates, where our DFT code's match a calculation with all the electrons."}, "notes": ["Sites are numbered by element in the order of the structure's list, and are given only where an element's atoms differ by 0.05 e or more.", "A Bader charge is not an oxidation state: in a salt it's usually smaller, and in an alloy it also counts how the atoms share the space.", "Our own script averages the atoms' charges, and gives any maximum of the density on a bond between two like atoms of a non-metal or metalloid to those atoms.", "The remaining notes are on the crystal's structure and ground state.", "In our tests on oxides of divalent Mn or Ni, the gap in r²SCAN with a U was mostly too narrow, by up to 1.8 eV.", "r²SCAN+U can choose the wrong magnetic order, or give one to a crystal that really has none."], "caution": "The crystal's structure or ground state is in some doubt; see the notes after the results.", "structure": {"cell": {"a": 4.75, "b": 5.962, "c": 10.192, "alpha": 89.88, "beta": 89.9, "gamma": 90.03}, "sites": [["Mg", "1a", 0, 0, 0], ["Mg", "1c", 0, 0.5, 0], ["Mg", "1f", 0.5, 0, 0.5], ["Mg", "2i", 0.0095, 0.7509, 0.7236], ["Mg", "2i", 0.4904, 0.7487, 0.2235], ["Ni", "1h", 0.5, 0.5, 0.5], ["Si", "2i", 0.0746, 0.2513, 0.5936], ["Si", "2i", 0.4256, 0.2497, 0.0937], ["O", "2i", 0.2202, 0.2504, 0.4458], ["O", "2i", 0.2236, 0.0334, 0.6626], ["O", "2i", 0.2236, 0.4686, 0.6634], ["O", "2i", 0.2344, 0.7502, 0.9084], ["O", "2i", 0.266, 0.7512, 0.4073], ["O", "2i", 0.2754, 0.4671, 0.1627], ["O", "2i", 0.2758, 0.0318, 0.1629], ["O", "2i", 0.2784, 0.2502, 0.9464]], "relaxed_in": "r²SCAN+U (U = 2.4 eV on Ni)", "starting_structure": "a guess, made by putting other elements into another crystal's structure, and relaxing or resizing it with learned potentials"}, "values": {"mean_charges_e": {"Mg": 1.77, "Ni": 1.32, "Si": 3.3, "O": -1.68}, "charges_of_unlike_sites_e": {"O1": -1.64, "O2": -1.7, "O3": -1.63, "O4": -1.71, "O5": -1.65, "O6": -1.7, "O7": -1.7, "O8": -1.71}, "mean_basin_volumes_Å3": {"Mg": 4.7, "Ni": 9.1, "Si": 2.8, "O": 14.7}}, "ground_state": {"method": "r²SCAN+U", "program": "our DFT code", "energy_above_hull_meV_per_atom": 0, "magnetic_order": "ferromagnetic", "kind_of_order_is_decided_in_this_method": false}, "notes_on_the_results": {"notes": ["The remaining notes are on the crystal's structure and ground state.", "The magnetic order is undecided, since the lowest states are too close to rank with confidence.", "The gap depends on the order: in r²SCAN+U and on the same k-points, another state, with opposed spins and no net moment, has a gap that is 0.09 eV wider."]}, "run_times": {"this_property": ["Our DFT code, r²SCAN+U single point with Bader charges (28 atoms, 128 k-points, spin-polarised): 71 s on 16 vCPUs (AMD EPYC)."]}}